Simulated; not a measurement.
{"formula": "CaPt2Si", "space_group": "P6_222", "property": "orbital make-up of the electronic states", "method": {"name": "r²SCAN, with Löwdin's projections of the states", "program": "our DFT code", "known_error": "In our tests on 61 crystals, our DFT code and VASP agreed within 0.05 eV on a centre and 1 point on a share nine times in ten, but another choice of orbitals often changes a share by 10 to 60% of itself, and typically moves a centre by 0.1 eV, or by 0.3 for an early metal's d and 0.7 for a metal's p."}, "notes": ["Our DFT code projects the states on free atoms' orbitals, made orthogonal by Löwdin's method, and our own script averages over energy, so counts and shares are approximate.", "A shell's centre is the mean energy of the middle 80% of its filled states, over all its element's atoms, and its marks are the means around their 10% and 90% points. Its count includes its share of the bonds, so a formally empty shell has one too.", "Energies are from the Fermi level, and states are counted down to −12 eV, or −17 for Si 3p. A shell may have gaps between its marks, so its centre is a mean and needn't be a level. Weight in a distant band can pull a mark far out, and the centre too.", "Densities of states are of both spins, and are converged to about 5%, except beside narrow peaks and in dips. Those at the Fermi level are averaged over about 0.1 eV, so beside a steep edge they take in its tail.", "The rest of the states lies in shells that aren't named, such as most elements' outer s, or in no orbital, as between the atoms. Most metals' empty p shells aren't projected on, so their neighbours' counts and shares take in part of that weight.", "The empty d shell of Ca is projected on for the shares, and not for the counts.", "The d shell of Ca is wide enough to take in part of the neighbours' states, so its weight at the Fermi level can be too high.", "These states are calculated without spin–orbit coupling, which would split Pt 5d."], "values": {"filled_shells": {"Pt 5d": {"electrons_per_atom": 9.1, "centre_eV": -3.8, "lower_mark_eV": -5.9, "upper_mark_eV": -2.1}, "Si 3p": {"electrons_per_atom": 3.1, "centre_eV": -4.09, "lower_mark_eV": -6.7, "upper_mark_eV": -0.8}}, "states_at_the_fermi_level_per_eV_per_atom": 0.38, "mean_states_per_eV_per_atom_in_ranges_from_the_fermi_level": {"−1.5 to 0 eV": 0.34, "−0.3 to 0 eV": 0.4, "0 to 0.3 eV": 0.35, "0 to 1.5 eV": 0.35}, "shares_at_the_fermi_level_percent": {"Pt 5d": 37, "Si 3p": 24, "Ca 3d": 13, "the rest": 26}, "states_at_the_fermi_level_per_eV_per_atom_of_its_element": {"Ca 3d": 0.2, "Pt 5d": 0.28, "Si 3p": 0.36}}, "structure": {"cell": {"a": 6.084, "c": 7.22}, "sites": [["Ca", "3c", 0.5, 0, 0], ["Pt", "6i", 0.1297, 0.2594, 0], ["Si", "3d", 0.5, 0, 0.5]], "relaxed_in": "r²SCAN", "starting_structure": "a calculated one, made by putting other elements into a structure from the Materials Project or the Crystallography Open Database and relaxing it with the learned potential PET-OMat"}, "ground_state": {"method": "r²SCAN", "program": "our DFT code", "energy_above_hull_meV_per_atom": 12, "magnetic_order": "none"}, "notes_on_the_results": {"notes": ["Within 1.5 eV of the Fermi level the density of states, per eV and atom and averaged over about 0.1 eV, is highest (0.47) at −0.10 eV. Within 1.5 eV of the Fermi level it is lowest (0.25) at the lower end of that range.", "The remaining notes are on the crystal's structure and ground state.", "The crystal lies 12 meV per atom above another structure of this formula, one from our own calculations in space group Cmcm."]}, "run_times": {"this_property": ["Our DFT code, r²SCAN single point with density of states, 2 runs (12 atoms, 245 k-points, 1,521-point k-mesh for the density of states): 25 to 28 s each on 16 vCPUs (AMD EPYC).", "Of these, the runs added for the analysis of the shells (methods run: r²SCAN) used 7.5 vCPU-minutes.", "Of these, the runs added for the analysis of the Fermi level (methods run: r²SCAN) used 6.7 vCPU-minutes.", "A calculation may also rest on runs that weren't added for it."]}}